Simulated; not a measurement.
{"material": "amorphous Ti₇₀Si₁₅Ge₉La₆ oxide", "family": "optical oxide films and glasses", "design": {"base": "Ti", "second": "Ge", "second_percent": 9, "third": "Si", "third_percent": 15, "fourth": "La", "fourth_percent": 6}, "nominal_atomic_percent": {"Ge": 3.03, "La": 2.02, "O": 66.33, "Si": 5.05, "Ti": 23.57}, "method": "One cell of this glass, which learned potentials quenched from the melt and DFT then relaxed. One cell's values scatter about the glass's. Springs kept the hot anions from pairing. So fast a quench leaves more disorder than a real glass has, and the composition may really crystallise or unmix. VASP then calculated the cells in r²SCAN+rVV10 at one k-point, without spin. A learned potential proposes how the ions follow a strain or a field, and directions in which it slides are pinned. That can leave one cell's modulus a fifth too high. The moduli are Voigt's averages, an upper bound. Neighbours are counted within 1.32 times the cation's usual distance to its three nearest anions, and their means are over the cations. The mean bond length averages each kind of bond's median. The formation energy is from the elements' crystals and molecules, with no correction. The electrons' responses are plain r²SCAN's. The spectrum is of independent electrons on a finer mesh, with the empty bands raised by HSE06's shift. Tauc's line is fitted where α is 30,000 to 200,000 per cm, and no gap is given where it ends well below the cells' lowest transitions. The index is at 633 nm, from ε∞ in a finite field, with that spectrum's dispersion.", "check_against_measurements": {"summary": "Against measurements on dense films and bulk glasses of oxides and oxynitrides, this method's mean error, and its root-mean-square error in a change, were: density 1% low and 5% (45 cases); Young's modulus 18% low and 21% (29 cases); index 1% high and 3% (34 cases); dielectric constant κ 3% low and 37% (76 cases); Tauc gap 13% low and 23% (31 cases, and 1 with no value). Over amorphous materials of all sorts, they were 1% high and 2% for 50 bond lengths, and 1% high and 13% for 53 coordination numbers. No formation energy or thermal conductivity was compared.", "properties": {"density": {"bar": "met", "least_change_taken_as_resolved": "12%"}, "Young's modulus": {"bar": "missed, with an error in a change of 21% (23% among films), against a bar of 11% and 64% for predicting no change", "least_change_taken_as_resolved": "26%"}, "refractive index": {"bar": "missed, with an error in a change of 4.1% among films, against a bar of 3.5% and 19% for predicting no change", "least_change_taken_as_resolved": "7%"}, "dielectric constant κ": {"bar": "missed, with an error in a change of 37% (45% among films), against a bar of 15% and 90% for predicting no change", "least_change_taken_as_resolved": "57%"}, "Tauc gap": {"bar": "missed, with an error in a change of 23%, against a bar of 9% and 39% for predicting no change", "least_change_taken_as_resolved": "26%"}, "mean bond length": {"bar": "missed, with an error in a change of 2.7% among films, against a bar of 2% and 22% for predicting no change", "least_change_taken_as_resolved": "4%"}, "mean coordination number": {"bar": "missed, with an error in a change of 13% (15% among films), against a bar of 10% and 69% for predicting no change", "least_change_taken_as_resolved": "17%"}}}, "atoms_in_the_cell": {"Ge": 3, "La": 2, "O": 65, "Si": 5, "Ti": 23}, "density_g_per_cm3": 3.838, "youngs_modulus_gpa": 92.455, "mean_coordination": 5.273, "mean_bond_length_angstrom": 1.936, "formation_energy_ev_per_atom": -3.128, "static_dielectric_constant": 22.595, "refractive_index": 2.155, "tauc_gap_ev": 4.37, "bulk_modulus_gpa": 74.502, "shear_modulus_gpa": 35.748, "electronic_dielectric_constant": 4.415, "hse06_gap_between_levels_at_gamma_ev": 4.322, "failures": [], "structure_from_the_learned_potential": {"cubic_cell_side_angstrom": 10.654, "positions_angstrom": {"Ge": [[8.457, 2.246, 3.048], [7.042, 8.208, 7.527], [0.495, 9.035, 5.902]], "La": [[9.74, 9.237, 2.191], [4.161, 5.565, 6.529]], "O": [[9.512, 5.024, 1.449], [5.566, 6.608, 5.008], [0.855, 9.839, 7.343], [2.401, 0.502, 5.672], [7.927, 1.179, 6.184], [1.112, 0.152, 2.49], [4.18, 2.151, 9.854], [9.59, 9.465, 5.366], [5.388, 9.914, 10.076], [7.67, 9.079, 8.902], [4.404, 9.099, 4.013], [2.949, 6.619, 4.67], [9.332, 7.379, 0.343], [2.703, 8.64, 2.117], [4.922, 2.671, 1.628], [8.86, 0.619, 3.454], [2.419, 2.53, 1.429], [2.264, 3.691, 6.038], [9.252, 3.546, 3.826], [3.944, 7.73, 10.475], [6.764, 2.708, 3.262], [1.48, 8.889, 4.47], [8.292, 2.543, 1.271], [8.413, 5.278, 9.287], [8.38, 4.11, 6.91], [7.924, 6.759, 7.145], [9.158, 2.161, 8.937], [0.318, 5.002, 7.352], [4.397, 5.677, 2.554], [6.071, 1.966, 7.781], [2.347, 6.428, 8.023], [6.821, 5.143, 1.561], [3.9, 3.386, 3.8], [2.256, 1.532, 8.258], [3.102, 0.115, 0.401], [9.107, 0.083, 0.227], [6.237, 0.318, 4.422], [6.136, 4.848, 7.754], [10.601, 2.516, 1.774], [1.258, 6.322, 10.51], [5.491, 7.802, 2.177], [10.535, 7.371, 8.618], [0.588, 7.251, 6.117], [3.778, 5.039, 0.37], [6.555, 6.839, 10.477], [0.324, 4.962, 4.769], [7.334, 9.345, 1.337], [10.526, 2.629, 6.314], [10.624, 7.195, 3.064], [5.393, 0.306, 2.148], [6.641, 1.202, 10.616], [6.368, 3.771, 10.132], [2.755, 9.278, 8.91], [3.375, 0.963, 3.434], [5.358, 7.663, 7.81], [1.321, 2.477, 3.834], [4.71, 1.89, 5.513], [6.879, 9.484, 6.345], [1.549, 3.735, 9.825], [4.506, 10.338, 7.41], [0.705, 8.838, 0.166], [3.777, 4.307, 8.451], [0.711, 1.173, 10.399], [1.698, 5.056, 2.661], [7.67, 8.905, 3.754]], "Si": [[0.785, 6.528, 7.583], [7.703, 5.273, 7.802], [1.307, 1.75, 2.368], [0.662, 4.022, 6.088], [0.122, 7.426, 10.232]], "Ti": [[2.739, 9.857, 3.51], [6.146, 9.414, 2.883], [9.678, 1.756, 10.638], [8.025, 10.276, 4.982], [10.491, 4.286, 2.676], [5.161, 1.738, 3.51], [4.5, 8.884, 8.901], [6.586, 3.377, 1.226], [3.313, 4.206, 2.24], [1.153, 6.513, 4.116], [2.531, 0.019, 7.477], [8.917, 2.42, 7.147], [2.225, 2.07, 10.056], [5.321, 3.324, 8.775], [2.554, 9.049, 0.35], [8.13, 5.914, 0.294], [7.36, 10.14, 10.389], [2.545, 5.211, 9.675], [2.767, 2.179, 4.979], [4.881, 0.928, 0.408], [5.122, 6.524, 0.856], [4.504, 7.148, 3.785], [5.798, 0.736, 6.478]]}}, "structure_relaxed_by_dft": {"cubic_cell_side_angstrom": 10.631, "positions_angstrom": {"Ge": [[8.702, 2.369, 2.902], [6.737, 8.241, 7.208], [0.594, 8.922, 5.841]], "La": [[9.798, 9.192, 2.165], [4.07, 5.466, 6.533]], "O": [[9.086, 4.856, 0.882], [5.456, 6.721, 5.095], [1.68, 9.02, 7.147], [2.435, 0.302, 5.562], [7.946, 1.377, 6.046], [1.093, 0.162, 2.441], [4.289, 2.209, 9.8], [9.77, 9.827, 5.877], [5.301, 9.611, 10.628], [7.012, 8.854, 8.878], [4.284, 9.172, 4.214], [2.767, 6.636, 4.745], [9.196, 7.407, 0.268], [2.861, 8.81, 2.109], [5.025, 2.682, 1.592], [9.007, 0.753, 3.518], [2.28, 2.569, 1.458], [2.318, 3.442, 6.255], [9.253, 3.949, 3.485], [3.708, 7.414, 0.03], [6.909, 2.79, 3.287], [1.099, 8.716, 4.166], [8.087, 2.323, 1.189], [8.285, 5.643, 8.967], [8.406, 4.285, 6.667], [7.783, 6.919, 6.77], [9.004, 2.303, 8.942], [0.32, 4.921, 7.514], [4.14, 5.777, 2.747], [6.274, 2.248, 7.681], [2.299, 6.364, 8.037], [6.598, 5.369, 1.605], [3.853, 3.379, 3.762], [2.305, 1.146, 8.274], [3.096, 0.297, 0.327], [9.068, 10.554, 0.03], [6.326, 0.369, 4.369], [6.126, 4.927, 7.618], [10.365, 2.401, 1.817], [1.01, 6.073, 10.541], [5.492, 7.841, 2.363], [10.503, 7.398, 8.595], [0.354, 7.117, 6.07], [3.728, 4.918, 0.559], [6.14, 6.872, 10.335], [0.551, 4.837, 5.007], [7.456, 9.341, 1.484], [10.446, 2.566, 6.46], [10.268, 6.645, 2.96], [5.57, 0.377, 2.123], [6.599, 0.973, 10.168], [6.603, 3.902, 10.178], [3.299, 9.178, 9.063], [3.472, 0.94, 3.374], [5.111, 7.665, 7.619], [1.32, 2.333, 3.917], [4.758, 1.965, 5.425], [6.999, 9.697, 6.338], [1.746, 3.636, 9.656], [4.749, 10.563, 7.278], [0.816, 8.678, 0.192], [3.964, 4.499, 8.63], [0.621, 1.263, 10.33], [1.522, 4.988, 2.642], [7.897, 8.993, 3.87]], "Si": [[0.74, 6.493, 7.576], [7.642, 5.448, 7.476], [1.165, 1.781, 2.385], [0.736, 3.881, 6.321], [0.064, 7.337, 10.208]], "Ti": [[2.697, 9.94, 3.605], [6.3, 9.464, 2.959], [9.527, 1.682, 10.557], [8.273, 10.416, 5.023], [10.205, 4.9, 2.284], [5.279, 1.798, 3.472], [4.926, 8.259, 9.418], [6.616, 3.54, 1.369], [3.131, 4.153, 2.26], [1.032, 6.361, 4.242], [2.942, 10.344, 7.48], [8.76, 2.583, 7.158], [2.27, 1.902, 9.956], [5.477, 3.418, 8.852], [2.644, 9.103, 0.334], [7.862, 5.998, 0.02], [7.291, 9.961, 10.36], [2.552, 5.198, 9.722], [2.794, 2.055, 4.981], [4.935, 0.896, 0.376], [4.969, 6.41, 1.183], [4.376, 7.3, 3.912], [5.951, 0.928, 6.388]]}}, "run_times": ["melt and quench on the learned potential PET-MAD-S 1.6, 6 runs (98 to 101 atoms): 3,969 to 5,266 s each on 4 vCPUs (AMD EPYC, Intel Xeon).", "r²SCAN+rVV10 relaxation in VASP, 6 runs (98 to 101 atoms): 517 to 8,146 s each on 16 vCPUs (AMD EPYC, Intel Xeon).", "r²SCAN response to a field in VASP, 4 runs (98 to 101 atoms): 1,509 to 2,086 s each on 16 vCPUs (AMD EPYC, Intel Xeon).", "r²SCAN+rVV10 force constants in VASP, 4 runs (98 to 101 atoms): 1,121 to 1,933 s each on 16 vCPUs (AMD EPYC, Intel Xeon).", "r²SCAN+rVV10 elastic constants in VASP, 6 runs (98 to 101 atoms): 2,602 to 4,792 s each on 16 vCPUs (AMD EPYC, Intel Xeon).", "HSE06 levels in VASP, 4 runs (98 to 101 atoms): 204 to 442 s each on 16 vCPUs (AMD EPYC, Intel Xeon).", "r²SCAN optical spectrum in VASP, 4 runs (98 to 101 atoms): 623 to 1,126 s each on 16 vCPUs (AMD EPYC, Intel Xeon)."]}